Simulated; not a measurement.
{"formula": "SrPtAu11", "space_group": "C2/m", "property": "electric field gradients and quadrupole couplings", "method": {"name": "r²SCAN", "program": "dft", "known_error": "These runs use's own PAW data, which differ from the ground state's."}, "notes": ["The gradients are for atoms at rest. Vzz is the tensor's principal value of largest size. A coupling is the size of eQVzz/h, for the isotope's tabulated quadrupole moment Q (Stone, IAEA, INDC(NDS)-0833, 2021). A site's number counts its element's sites in the structure's order.", "Spin–orbit coupling is left out, which can move the gradients at and beside Pt and Au. In our tests it moved some heavy elements' by next to nothing, and Bi's in Bi₂Se₃ by over half.", "We haven't compared a gradient at Pt with measurement, so the known error doesn't cover it."], "caution": "Some of these results are doubtful; see the notes after them.", "structure": {"cell": {"a": 5.692, "b": 13.256, "c": 7.13, "beta": 111.84}, "sites": [["Sr", "2a", 0, 0, 0], ["Pt", "2c", 0, 0, 0.5], ["Au", "2d", 0, 0.5, 0.5], ["Au", "4e", 0.25, 0.25, 0], ["Au", "8j", 0.1095, 0.3917, 0.2179], ["Au", "8j", 0.1542, 0.1729, 0.3504]], "relaxed_in": "r²SCAN", "starting_structure": "a calculated one from the Alexandria database"}, "values": {"sites": {"Sr": {"Vzz_1e21_V_per_m2": -1.72, "asymmetry": 0.84, "isotope": "87Sr", "quadrupole_coupling_size_MHz": 12.7, "highest_NQR_line_MHz": 1.99}, "Pt": {"Vzz_1e21_V_per_m2": 12.3, "asymmetry": 0.96}, "Au1": {"Vzz_1e21_V_per_m2": -23.7, "asymmetry": 0.43, "Vzz_axis": "at 43° to its shortest bond (to Au)", "isotope": "197Au", "quadrupole_coupling_size_MHz": 314, "highest_NQR_line_MHz": 162}, "Au2": {"Vzz_1e21_V_per_m2": -17.9, "asymmetry": 0.92, "Vzz_axis": "at 39° to its shortest bond (to Au)", "isotope": "197Au", "quadrupole_coupling_size_MHz": 237, "highest_NQR_line_MHz": 135}, "Au3": {"Vzz_1e21_V_per_m2": -24.2, "asymmetry": 0.18, "Vzz_axis": "at 34° to its shortest bond (to Au)", "isotope": "197Au", "quadrupole_coupling_size_MHz": 319, "highest_NQR_line_MHz": 161}, "Au4": {"Vzz_1e21_V_per_m2": -14.0, "asymmetry": 0.68, "Vzz_axis": "at 27° to its shortest bond (to Pt)", "isotope": "197Au", "quadrupole_coupling_size_MHz": 185, "highest_NQR_line_MHz": 99.3}}}, "ground_state": {"method": "r²SCAN", "program": "dft", "energy_above_hull_meV_per_atom": 12, "magnetic_order": "none"}, "notes_on_the_results": {"notes": ["By Löwdin's projections in the DFT code, Au1's d orbitals hold 9.72 electrons, and dxy + dx²−y² − (dxz + dyz)/2 − dz² is +0.04, with z along the axis of Vzz; Au2's d orbitals hold 9.73 electrons, and dxy + dx²−y² − (dxz + dyz)/2 − dz² is +0.03, with z along the axis of Vzz; Au3's d orbitals hold 9.74 electrons, and dxy + dx²−y² − (dxz + dyz)/2 − dz² is +0.04, with z along the axis of Vzz. These counts move charge from anions to cations, so they compare only between sites with like neighbours, and to about 0.03 electron. A positive imbalance makes Vzz more positive, but uneven p orbitals, which aren't counted, often outweigh it.", "The gradient at Pt is what is left of large parts that cancel.", "The gradient at Au1, Au2, Au3 and Au4 is less sure than the known error says. Those of linear gold(I) were 11 to 38% too small, and those of square-planar gold(III) up to 1.9 mm/s off, most of all where the measured one is near zero.", "At Sr and Pt, a coarser mesh of k-points may change the gradient by up to a quarter, or by 0.04 × 10²¹ V/m² where it is small.", "Where the asymmetry is near 1, Vzz's sign and axis say little."]}, "run_times": {"this_property": ["r²SCAN single point with electric field gradients (13 atoms, 864 k-points): 64 s on 16 vCPUs (Intel Xeon).", "r²SCAN single point with electric field gradients on a coarser k-mesh as a check (13 atoms, 420 k-points): 2.0 min on 4 vCPUs (Intel Xeon).", "r²SCAN single point (13 atoms, 420 k-points): 38 s on 16 vCPUs (AMD EPYC).", "Together these used 35 vCPU-minutes."]}}